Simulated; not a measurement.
{"material": "amorphous B₈₀N₂₀ at 2.949 g/cm³", "nominal_atomic_percent": {"B": 80.0, "N": 20.0}, "how_its_cells_were_made": "Learned potentials (NEPs) cooled 6 melts of about 100 atoms (starting temperature 4000 to 4300 K) at 8.7 to 38 K/ps, at the stated density. Of several coolings of each, the amorphous one of lowest energy was annealed by the learned potential PET-MAD. The amorphous ones were 6 from NEP89. VASP, in r²SCAN+rVV10 without spin, then relaxed each glass's atoms at 0 K. Springs hindered gas molecules from forming while it was hot. The density is an input. So fast a quench leaves far more dangling bonds than a real film has, and the composition may really crystallise or unmix.", "cell": "Number 5 of 6. One cell's values scatter about the glass's.", "atoms_in_the_cell": {"B": 80, "N": 20}, "structure": {"method": "A learned potential's quench, last relaxed in r²SCAN+rVV10 by our DFT code.", "cubic_cell_side_angstrom": 8.639, "positions_angstrom": {"B": [[3.54, 7.76, 4.68], [3.32, 7.05, 0.25], [6.49, 8.21, 1.74], [0.75, 6.18, 0.2], [4.78, 0.0, 7.29], [6.59, 5.87, 4.57], [4.23, 3.78, 1.01], [8.33, 3.37, 2.32], [6.02, 8.12, 8.48], [3.2, 8.0, 7.46], [7.37, 1.64, 6.34], [6.03, 3.54, 4.59], [4.06, 8.52, 0.2], [3.84, 1.22, 3.38], [6.75, 4.56, 7.25], [7.86, 6.27, 0.8], [3.2, 3.13, 5.14], [2.67, 6.67, 2.52], [6.91, 3.5, 1.39], [4.57, 4.68, 2.39], [5.57, 0.84, 4.34], [5.84, 2.07, 1.71], [1.2, 4.5, 8.58], [8.11, 1.54, 2.41], [7.58, 5.55, 6.0], [5.9, 5.88, 6.31], [7.46, 3.29, 8.39], [3.07, 6.24, 7.42], [7.84, 7.34, 2.13], [0.39, 8.4, 2.88], [2.02, 5.13, 3.07], [4.72, 1.74, 5.52], [4.22, 7.23, 6.27], [0.56, 5.04, 5.9], [7.13, 8.6, 5.9], [4.29, 6.35, 2.19], [2.66, 3.67, 0.34], [1.95, 7.06, 1.07], [5.02, 7.38, 1.02], [5.65, 3.38, 2.8], [7.47, 4.92, 2.01], [7.04, 6.34, 7.6], [7.91, 3.93, 6.08], [5.14, 6.15, 3.74], [6.67, 5.09, 0.38], [2.36, 6.34, 4.19], [1.89, 7.86, 3.87], [7.77, 5.99, 3.29], [5.14, 7.65, 2.74], [8.14, 0.76, 3.91], [2.18, 3.63, 3.95], [0.67, 8.45, 4.78], [2.88, 3.92, 2.22], [1.53, 5.35, 1.53], [7.21, 0.77, 0.05], [0.75, 3.09, 6.74], [4.06, 4.75, 8.04], [1.97, 8.45, 2.22], [8.22, 2.55, 3.92], [6.05, 7.61, 6.8], [5.33, 2.25, 7.91], [0.71, 0.42, 7.09], [0.33, 4.9, 2.81], [5.02, 5.41, 0.76], [1.11, 5.2, 4.4], [6.24, 4.79, 3.36], [3.88, 6.1, 4.86], [2.41, 0.45, 5.25], [2.87, 1.82, 7.26], [1.85, 2.3, 2.62], [5.16, 4.18, 6.72], [0.91, 2.01, 0.33], [0.59, 8.12, 1.08], [4.2, 5.52, 6.35], [0.75, 1.48, 4.96], [0.03, 6.63, 6.68], [3.5, 1.34, 0.86], [6.7, 7.43, 3.51], [2.48, 4.42, 7.37], [1.39, 5.73, 7.28]], "N": [[4.75, 2.35, 0.69], [1.16, 2.53, 4.03], [4.45, 8.53, 3.72], [0.35, 3.26, 8.23], [3.33, 1.6, 4.79], [2.38, 3.15, 6.51], [2.82, 1.16, 2.27], [5.2, 1.97, 3.11], [0.64, 2.28, 1.75], [0.04, 8.02, 6.11], [2.25, 0.42, 6.84], [7.29, 2.95, 5.12], [6.87, 0.06, 4.35], [6.82, 2.04, 7.77], [0.28, 1.73, 6.36], [4.82, 3.34, 5.42], [6.92, 1.05, 1.56], [0.2, 0.54, 8.59], [2.45, 2.13, 0.05], [4.46, 1.5, 6.99]]}}, "density": {"method": "It's an input.", "g_per_cm3": 2.95}, "pressure": {"method": "The static pressure at that density, in r²SCAN+rVV10 by our DFT code.", "known_error": "It was within 1.5 GPa of VASP's in 19 films. It depends on the quench, and isn't a prediction of a deposited film's stress.", "caution": "Some of these results are doubtful; see the notes after them.", "gpa": 12.5, "notes_on_the_results": {"caution": ["At this density the quenched network is strongly compressed, so the values below aren't those of a film that is free of stress."]}}, "thermal_conductivity": {"method": "Calculated by the harmonic theory of Allen and Feldman, in r²SCAN+rVV10 without spin, by our plane-wave PAW DFT code. That relaxed the cell's atoms again at its volume, to 0.003 eV/Å, and found its force constants by perturbation theory, at 500 eV and the k-point (¼, ¼, ¼). They were interpolated to 4×4×4 wavevectors. The long-ranged forces of the Born charges are left out in this cell, and the levels there are smeared by 0.05 eV. A mode's diffusivity sums its couplings to the others by the heat flux, and we gave that sum's delta function a Gaussian's standard deviation of 2.4 meV, which is four spacings of the lower half of the modes. The modes have Bose–Einstein statistics, and the structure is frozen at every temperature. Anharmonicity, the long free paths of sound waves, any electrons' heat and a film's interfaces are left out.", "known_error": "It failed its check, and can read far too low. For 17 films of silicon nitride, silicon and carbon at room temperature, it gave a median 0.7 of the measured value, and 0.4 to 1.0 for eight in ten. It told them apart no better than one constant does. Hydrogenated silicon came out at a third of the measured value, and a bulk diamond-like carbon at under a tenth. Three carbon films read 0.8 to 1.5 at room temperature, and 0.4 to 0.9 at 100 K.", "cautions": ["Some of these results are doubtful; see the notes after them."], "at_300_k_w_per_m_k": 2.05, "along_x_y_and_z_at_300_k_w_per_m_k": [2.18, 1.85, 2.1], "by_temperature_w_per_m_k": {"100 K": 0.489, "150 K": 0.939, "200 K": 1.37, "250 K": 1.74, "300 K": 2.05, "400 K": 2.47, "500 K": 2.73, "600 K": 2.9}, "notes_on_the_results": {"cautions": ["In this cell, halving or doubling the Gaussian changes the value at 300 K by 12%.", "In this cell, halving or doubling the Gaussian changes the value at 100 K by 35%.", "Its response to a field was very uneven, or off by over 10% by the program's estimate, so it was run again without the field."]}}, "run_times": ["r²SCAN+rVV10 relaxation, perturbation theory with a field and Allen–Feldman sums in our DFT code (100 atoms): 322 s on 16 vCPUs (AMD EPYC).", "r²SCAN+rVV10 relaxation, perturbation theory and Allen–Feldman sums in our DFT code (100 atoms): 227 s on 16 vCPUs (AMD EPYC)."]}